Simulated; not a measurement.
{"formula": "Rb2LiVF6", "space_group": "Fm-3m", "property": "electric field gradients and quadrupole couplings", "method": {"name": "r²SCAN+U (U = 1 eV on V)", "program": "dft", "known_error": "In our tests on 74 crystals, none a known magnet or with a U, 83 quadrupole couplings lay typically 10% from the measured ones, but small ones can be far off, and in four salts with nearly degenerate d orbitals Fe's Mössbauer splittings were mostly 1.6 to 3 times too large."}, "notes": ["The gradients are for atoms at rest. Vzz is the tensor's principal value of largest size. A coupling is the size of eQVzz/h, for the isotope's tabulated quadrupole moment Q (Stone, IAEA, INDC(NDS)-0833, 2021).", "The gradients are those of the magnetic state, whose order, uneven filling of the orbitals or slight distortion can give a site a gradient or an asymmetry that the structure's symmetry forbids. Where it makes a site's atoms differ, the largest is given. An NQR line leaves out the hyperfine field of that order, which would split it.", "The remaining notes are on the crystal's structure and ground state.", "In our tests on five chlorides and bromides, the gap in r²SCAN with a U was up to 1.5 eV too narrow. We have tested no fluoride, whose gap may be several eV too narrow.", "r²SCAN+U can choose the wrong magnetic order, or give one to a crystal that really has none."], "caution": "The crystal's structure or ground state is in some doubt; see the notes after the results.", "values": {"sites": {"Rb": {"Vzz_1e21_V_per_m2": 0.35, "asymmetry": 0.0, "isotope": "87Rb", "quadrupole_coupling_size_MHz": 1.12, "highest_NQR_line_MHz": 0.558}, "Li": {"Vzz_1e21_V_per_m2": 0.0}, "V": {"Vzz_1e21_V_per_m2": 8.39, "asymmetry": 0.0, "isotope": "51V", "quadrupole_coupling_size_MHz": 10.6, "highest_NQR_line_MHz": 2.26}, "F": {"Vzz_1e21_V_per_m2": 6.84, "asymmetry": 0.3, "Vzz_axis": "along ⟨100⟩ (along its bonds to Li and V)"}}}, "structure": {"cell": {"a": 8.202}, "sites": [["Rb", "8c", 0.25, 0.25, 0.25], ["Li", "4a", 0, 0, 0], ["V", "4b", 0.5, 0.5, 0.5], ["F", "24e", 0.2612, 0, 0]], "relaxed_in": "r²SCAN+U (U = 1 eV on V)", "starting_structure": "a calculated one from the Materials Project"}, "ground_state": {"method": "r²SCAN+U", "program": "dft", "energy_above_hull_meV_per_atom": 0, "magnetic_order": "ferromagnetic", "kind_of_order_is_decided_in_this_method": false}, "notes_on_the_results": {"notes": ["By Löwdin's projections, F's p orbital along the axis of Vzz holds 1.84 electrons, and the two across it 1.94 each on average. These counts move charge from anions to cations, so they compare only between sites with like neighbours, and to about 0.03 electron. In our tests an imbalance of under 0.2 electron followed the gradient poorly.", "The remaining notes are on the crystal's structure and ground state.", "The magnetic order is undecided, since the lowest states are too close to rank with confidence.", "The gap depends on the order: in r²SCAN+U and on the same k-points, another state, with opposed spins and no net moment, has a gap that is 0.08 eV wider.", "The electrons with a U may settle in several states, and this is the lowest that a search found in this cell."]}, "run_times": {"this_property": ["r²SCAN+U single point with electric field gradients (10 atoms, 400 k-points, spin-polarised): 45 s on 4 vCPUs (Intel Xeon).", "r²SCAN+U single point (10 atoms, 400 k-points, spin-polarised): 50 s on 4 vCPUs (Intel Xeon).", "Together these used 6.3 vCPU-minutes."]}}